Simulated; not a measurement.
{"formula": "AcCrO3", "space_group": "Pm-3m", "property": "orbital make-up of the electronic states", "method": {"name": "r²SCAN+U (U = 1 eV on Cr), with Löwdin's projections of the states", "program": "our DFT code", "known_error": "In our tests on eleven compounds of Cr to Ni, VASP's U, which acts on other orbitals than our DFT code's, gave the d states 1 to 9 points more of the valence edge, in one made the lowest empty state another band's, and moved the d states' centre up by up to 0.4 eV and the anion's p down by up to 0.6 in the five where those were compared, while another choice of orbitals often changes a share by 10 to 60% of itself."}, "notes": ["Our DFT code projects the states on free atoms' orbitals, made orthogonal by Löwdin's method, and our own script averages over energy, so counts and shares are approximate.", "A shell's centre is the mean energy of the middle 80% of its filled states, over all its element's atoms, and its marks are the means around their 10% and 90% points. Its count includes its share of the bonds, so a formally empty shell has one too.", "What a shell has below the lowest energy that is counted, as in the 2s bands of N, O and F, is left out, so its count can be short.", "Energies are from the valence-band top, and states are counted down to −12 eV. A shell may have gaps between its marks, so its centre is a mean and needn't be a level. Weight in a distant band can pull a mark far out, and the centre too.", "The U lowers the filled states of the shell that it acts on and raises the empty ones, so these figures depend on its size.", "The shares of the highest filled and the lowest empty state are means over any states that are degenerate with them. Those within 0.3 eV can differ, since a flatter band nearby can outweigh that state.", "The rest of the states lies in shells that aren't named, such as most elements' outer s, or in no orbital, as between the atoms. Most metals' empty p shells aren't projected on, so their neighbours' counts and shares take in part of that weight.", "The d shell of Ac is wide enough to take in part of the neighbours' states, so its weight in the filled states can be too high.", "The f shell of Ac is empty in the free atom, so its count is mixed in from other states, and its weight in the filled states depends much on the projection.", "The values leave out spin–orbit coupling.", "The remaining notes are on the crystal's structure and ground state.", "In our tests on oxides, the gap in r²SCAN with a U missed measured ones by 0.5 eV on average, and was about as often too wide as too narrow.", "r²SCAN+U can choose the wrong magnetic order, or give one to a crystal that really has none."], "structure": {"cell": {"a": 3.939}, "sites": [["Cr", "1a", 0, 0, 0], ["Ac", "1b", 0.5, 0.5, 0.5], ["O", "3d", 0.5, 0, 0]], "relaxed_in": "r²SCAN+U (U = 1 eV on Cr)", "starting_structure": "a calculated one from the Materials Project"}, "values": {"filled_shells": {"Cr 3d": {"electrons_per_atom": 4.1, "centre_eV": -2.38, "lower_mark_eV": -4.9, "upper_mark_eV": -0.2}, "Ac 6d": {"electrons_per_atom": 1.0, "centre_eV": -3.6, "lower_mark_eV": -5.2, "upper_mark_eV": -1.2}, "Ac 5f": {"electrons_per_atom": 0.4, "centre_eV": -3.16, "lower_mark_eV": -5.3, "upper_mark_eV": -1.1}, "O 2p": {"electrons_per_atom": 4.9, "centre_eV": -3.2, "lower_mark_eV": -5.1, "upper_mark_eV": -1.3}}, "shares_within_0.3_eV_of_the_valence_band_top_percent": {"Cr 3d": 58, "O 2p": 35, "Ac 6d": 3, "Ac 5f": 1, "the rest": 2}, "shares_within_0.3_eV_of_the_conduction_band_bottom_percent": {"Cr 3d": 83, "O 2p": 6, "Ac 6d": 2, "Ac 5f": 1, "the rest": 9}, "shares_of_the_highest_filled_state_percent": {"Cr 3d": 58, "O 2p": 36, "Ac 6d": 2, "Ac 5f": 2, "the rest": 1}, "shares_of_the_lowest_empty_state_percent": {"Cr 3d": 82, "Ac 6d": 10, "O 2p": 2, "the rest": 6}}, "ground_state": {"method": "r²SCAN+U", "program": "our DFT code", "energy_above_hull_meV_per_atom": 0, "magnetic_order": "antiferromagnetic"}, "run_times": {"this_property": ["Our DFT code, r²SCAN+U single point with density of states (10 atoms, 6×6×6 k-mesh, 12×12×12 k-mesh for the density of states, spin-polarised): 12 s on 16 vCPUs (Intel Xeon)."]}}